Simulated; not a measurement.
{"film": "amorphous InGaZnO₄ of low density (5.53 g/cm³)", "defect": "one N in place of an O", "series": "N atoms in place of O in amorphous InGaZnO₄ of low density (5.53 g/cm³), from site to site", "method": "Plane-wave PAW DFT in our DFT code, at the one k-point (¼, ¼, ¼) and at the film's own fixed lattice. r²SCAN found the structures, with the middle of a smooth cutoff at 330 eV in the searches and then at 540 eV. HSE06, DD-PBE0 and HISS are single points at those structures, at 510 eV. DD-PBE0 has 1/ε∞ = 0.292 of exact exchange, by the film's calculated ε∞, and HISS is a double range-separated hybrid. An even number of electrons was relaxed without spin, and then tested for a lower magnetic state in r²SCAN, but not in the hybrids. \"HSE06, relaxed\" is no single point, but has each structure converged again in HSE06. At each charge DFT relaxed starting structures about the site. Where a first round of those gave a form of the wanted sort, with an even number of electrons, a learned potential proposed more. The lowest form of that sort was taken, which needn't be the lowest in the cell. Where hops were searched, it then settled, step by step, into any lower minimum that it reaches with its charge kept, either over less than 0.2 eV or, if that minimum is no hop away, by a way no higher than its lowest hop. The film wasn't annealed about it. At −1 it's the ion N³⁻ at the chosen O's site, or within 2.5 Å of it. At 0 that N has one hole, and at +1 it's bonded to a neighbouring O, wherever the two then lie. A lone N with two holes, or one that is bonded to several O, wasn't searched. A single hole counts as trapped if two atoms have at least 0.45 of its spin in r²SCAN, by Hirshfeld's moments. r²SCAN tends to spread a hole, and to distort the film too little about it. It may find none where a hybrid would, and the hybrids' single points may bind one too weakly. That, or a missed form, would make the correlation energy U too low. A formation energy has the Fermi level at the same method's conduction edge, counts N from ½N₂ and O from ½O₂ at rest, and has Kumagai and Oba's correction for a charge's images. A level (q/q′) is the Fermi level at which those charges' lowest forms tie. Unless they say otherwise, levels are counted from the same method's conduction edge in the perfect cell, with its atoms at rest, so a positive one is in the band. The valence edge is that cell's highest filled level, and a level under it means that the holes would rather be in the band. Two charges' forms may lie at different places, and what is calculated from both then includes the energy of that move. The edges are from a 2×2×2 mesh through Γ. Electrons that spread over more than a quarter of the atoms are the band's, and give no value. Atoms' charges and spins, lengths and harmonic wavenumbers are r²SCAN's, the last with all but the defect's own atoms held. A free energy adds the ideal gases, those atoms' modes and an O₂'s spin states, less the chosen O's three modes for each O of the film that those atoms include or replace, and no other change in the film's vibrations or edges. To see whether the glass itself had relaxed, each of r²SCAN's forms was undone and relaxed, which can miss a gain. A form one hop away wasn't, and may include one. It's the end of a hop that was recorded, and others may end lower. In, Ga and Zn count as bonded to O, F or N within 2.65, 2.35 and 2.5 Å, and to Cl within 0.35 more. Two anions are bonded within 2.1 Å, or 2.3 with Cl. A metal's count of O leaves out an added O₂. Its bond to O is broken or made if it passes that length by 0.15 Å on both sides. Coordinates are in Å from the middle of the defect's anions, or from the O that has most of a lone hole, as are a form's distances to the chosen site and to other forms. The film's change leaves out any atom that is added or taken out, with its bonds.", "film's_making": "The film is modelled by 8 cubic, periodic and stoichiometric cells of 168 atoms, with no surface and no hydrogen of their own. A learned potential cooled each from a melt, at 10 K/ps from 1,900 to 700 K, in a swollen box that it then released, which left it less dense, with wider voids. r²SCAN relaxed the cells to zero pressure, though a cube keeps a shear stress of about 1 GPa, and aged them: it put a vacancy (neutral, and +2) or a proton at each O, or a hydride beside each metal atom, relaxed, undid that and relaxed again, and kept any form that was over 0.04 eV lower with no O–O or metal–metal bond. A wider search can still find lower ones. A sputtered or ALD film isn't made so, and its structure may differ.", "known_errors": "At 30 sites of ten such defects in three compositions, r²SCAN's search was repeated with up to twice the starts and other random shakes. Of their 55 forms, 51 kept their energy within 0.05 eV. The other four differed by 0.3 to 0.5 eV (20 to 35% of r²SCAN's mean gap), two each way, so a search can miss a lower form. In cells four times as large, relaxed again in r²SCAN at the lower cutoff and with no new search, 55 formation energies moved by 0.13 eV, and 39 levels by 0.12 (root mean squares; both about 9% of that gap). Those of charged added O, of two holes and of two trapped electrons moved by up to 0.5. At the same structures, 16 r²SCAN levels differed in VASP by 0.04 eV, and 47 formation energies by 0.08 (root mean squares; 3 and 6% of that gap). From each method's conduction edge, 27 two-electron levels of added O, and of N, F or Cl in an O's place, lay on average 0.60 eV higher in r²SCAN than in the RPA with G₀W₀'s edge, and 0.42 higher in HSE06 (20 and 14% of G₀W₀'s gap). DD-PBE0's and HISS's differed from the RPA's by 2 and 4% of it (root mean squares).", "lab_check": "No energy or level of this defect in an amorphous film was compared with a measurement, so those and their trends with composition are unchecked. In crystals, the enthalpies of making Zn₃N₂, GaN and InN from their metals' oxides and N₂, with O₂ given off, were compared with measured ones, at 298 K and with r²SCAN's harmonic modes. HSE06's were 8% too low (0.39 eV for each N; a root mean square), which misses our bar of 0.2 eV, DD-PBE0's 8%, r²SCAN's 6% and HISS's 3%. HSE06's changes between metals were off by 22% of the measured changes, within our bar of 50%. In crystalline ZnO, the (0/−1) level's depth under the conduction edge was compared with a measured optical threshold. HSE06's was 45% too shallow (0.95 eV), which misses our bar of 0.3 eV, r²SCAN's 72%, DD-PBE0's 30% and HISS's 27%, though a threshold can overstate a level's depth. There HSE06 puts most of the neutral form's hole on N, as is observed. The level's change between oxides is unchecked. HSE06's gap of amorphous InGaZnO₄ is 21% under measured ones, and DD-PBE0's and HISS's are 8 to 9% over.", "cell": {"atoms": "In24 Ga24 Zn24 O96", "side_Å": 12.94, "film's_density_g/cm³": 5.53}, "site": "cell 2, site 166 (In3Ga), an O that was chosen at random, apart from its cell's others", "that_O_in_the_perfect_film": {"its_metals_(and_how_many_O_each_has)": "Ga at 1.87 Å (4 O), In at 2.11 Å (5 O), In at 2.24 Å (6 O), In at 2.42 Å (5 O)", "Bader_charge_e": -1.32, "electron's_potential_energy_over_the_mean_at_O_eV": -0.03, "atoms_within_3.5_Å_of_it_xyz": "O 0.00 0.00 0.00; Ga -0.69 -0.25 -1.72; In -1.41 -0.74 1.38; In 0.25 1.95 1.07; In 2.37 -0.47 -0.16; O 2.23 1.59 0.12; O -0.66 0.76 2.61; O 0.31 1.02 -2.68; O 1.64 -2.37 0.47; O -0.55 -2.02 -2.12; O -2.41 0.40 -1.79; O -0.16 3.00 -0.70; O -2.37 -2.22 0.23; O 2.25 -1.19 -2.13; Zn 1.06 -2.86 -1.30; O -3.33 0.17 1.05"}, "cell's_gap_eV": {"r²SCAN": 1.25, "HSE06": 2.41, "DD-PBE0": 3.51, "HISS": 3.3, "HSE06, relaxed": 2.49}, "calculated_static_permittivity_in_the_correction": 11.0, "charges": [{"charge": "+1", "starting_structures": "33", "it_is": "N bonded to an O", "bonds": ["O–N at 1.507 Å"], "its_anions": [{"atom": "O", "its_metals_(and_how_many_O_each_has)": "Zn at 2.12 Å (4 O), In at 2.16 Å (5 O)", "Bader_charge_e": -0.84}, {"atom": "N", "its_metals_(and_how_many_O_each_has)": "Ga at 1.91 Å (3 O), In at 2.14 Å (4 O), In at 2.26 Å (5 O)", "Bader_charge_e": -0.93}], "from_the_chosen_site_Å": 0.84, "film's_change": {"furthest_move": "In by 1.76 Å", "move_over_0.5_Å": "2 In, 4 O and 1 Ga", "bonds_broken": "2 In–O and 1 Ga–O", "bonds_made": "1 In–O"}, "atoms_within_3.5_Å_xyz": "O 0.54 -0.52 0.08; N -0.54 0.52 -0.08; Ga -1.26 0.48 -1.85; In -2.04 -0.07 1.33; In 2.32 0.55 -0.54; Zn 0.55 -1.86 -1.56; In -0.28 2.52 0.93; O -1.15 -1.28 -2.34; O 1.71 2.43 -0.01; O 1.86 -0.47 -2.32; O -1.30 1.46 2.53; O -1.31 -1.74 2.50; O -2.94 -1.53 0.08; O -0.24 1.70 -2.85", "its_own_atoms'_wavenumbers_cm⁻¹": [816, 666, 521, 419, 344, 274], "highest_filled_Kohn–Sham_level,_where_it's_over_the_valence_edge_and_lies_at_the_defect,_from_the_conduction_edge_eV": {"r²SCAN": -1.03, "HSE06": -2.02, "DD-PBE0": -3.09, "HISS": -2.87, "HSE06, relaxed": -2.02}, "formation_energy_eV": {"r²SCAN": 4.92, "HSE06": 5.05, "DD-PBE0": 5.6, "HISS": 5.84, "HSE06, relaxed": 5.08}, "of_which_the_images'_correction_in_r²SCAN_eV": 0.09, "to_add_for_a_free_energy_eV": {"against": "1 bar of N₂ and 0.2 bar of O₂"}}, {"charge": "0", "starting_structures": "7, of which 1 shared their charge with a band, or had no bond to hold it", "its_anions": [{"atom": "N", "its_metals_(and_how_many_O_each_has)": "Ga at 1.92 Å (3 O), In at 2.15 Å (4 O), In at 2.32 Å (4 O), In at 2.32 Å (5 O)", "Bader_charge_e": -1.23, "spin": 0.66}], "atoms_with_at_least_0.1_of_the_hole's_spin": [{"atom": "N", "its_metals_(and_how_many_O_each_has)": "Ga at 1.92 Å (3 O), In at 2.15 Å (4 O), In at 2.32 Å (4 O), In at 2.32 Å (5 O)", "Bader_charge_e": -1.23, "spin": 0.66, "is_the_defect's_own_atom": true}, {"atom": "O", "its_metals_(and_how_many_O_each_has)": "Zn at 1.93 Å (4 O), Ga at 1.93 Å (5 O), In at 2.16 Å (4 O)", "Bader_charge_e": -1.22, "spin": 0.14, "from_the_first_Å": 2.7, "is_the_defect's_own_atom": false}], "from_the_chosen_site_Å": 0.12, "film's_change": {"furthest_move": "O by 0.12 Å"}, "atoms_within_3.5_Å_xyz": "N 0.00 0.00 0.00; Ga -0.78 -0.23 -1.74; In -1.52 -0.65 1.38; In 2.28 -0.36 -0.18; In 0.21 2.01 1.14; O 1.43 -2.24 0.46; O 2.19 1.73 0.15; O -0.77 0.84 2.65; O 0.21 1.06 -2.69; O -0.68 -2.00 -2.16; O -0.27 2.99 -0.66; O -2.50 0.46 -1.78; Zn 0.96 -2.77 -1.33; O 2.16 -1.13 -2.14; O -2.49 -2.15 0.25", "formation_energy_eV": {"r²SCAN": 4.8, "HSE06": 4.89, "DD-PBE0": 4.92, "HISS": 5.04, "HSE06, relaxed": 4.89}}, {"charge": "−1", "starting_structures": "25", "it_is": "a nitride ion", "its_anions": [{"atom": "N", "its_metals_(and_how_many_O_each_has)": "Ga at 1.88 Å (3 O), In at 2.09 Å (4 O), In at 2.16 Å (5 O), In at 2.20 Å (4 O)", "Bader_charge_e": -1.58}], "from_the_chosen_site_Å": 0.16, "film's_change": {"furthest_move": "O by 0.20 Å"}, "atoms_within_3.5_Å_xyz": "N 0.00 0.00 0.00; Ga -0.76 -0.20 -1.71; In -1.47 -0.74 1.28; In 0.13 1.92 0.98; In 2.15 -0.45 -0.20; O 2.21 1.69 0.03; O -0.86 0.78 2.61; O 0.19 1.05 -2.76; O 1.61 -2.51 0.41; O -0.68 -1.99 -2.18; O -2.52 0.42 -1.84; O -0.26 3.07 -0.77; O 2.13 -1.18 -2.20; Zn 0.92 -2.84 -1.35; O -2.55 -2.23 0.21", "its_own_atoms'_wavenumbers_cm⁻¹": [671, 618, 469], "highest_filled_Kohn–Sham_level,_where_it's_over_the_valence_edge_and_lies_at_the_defect,_from_the_conduction_edge_eV": {"r²SCAN": -0.89, "HSE06": -1.8, "DD-PBE0": -2.86, "HISS": -2.6, "HSE06, relaxed": -1.85}, "formation_energy_eV": {"r²SCAN": 4.11, "HSE06": 3.84, "DD-PBE0": 3.41, "HISS": 3.64, "HSE06, relaxed": 3.8}, "of_which_the_images'_correction_in_r²SCAN_eV": 0.14, "to_add_for_a_free_energy_eV": {"against": "1 bar of N₂ and 0.2 bar of O₂", "100 °C": -0.05}}], "between_the_charges'_forms_in_r²SCAN_Å": {"+1 and 0": 0.7, "+1 and −1": 0.7, "0 and −1": 0.1}, "levels_from_the_conduction_edge_eV": {"(+1/−1)": {"r²SCAN": -0.41, "HSE06": -0.61, "DD-PBE0": -1.1, "HISS": -1.1, "HSE06, relaxed": -0.64}, "(+1/0)": {"r²SCAN": -0.12, "HSE06": -0.16, "DD-PBE0": -0.68, "HISS": -0.8, "HSE06, relaxed": -0.19}, "(0/−1)": {"r²SCAN": -0.69, "HSE06": -1.06, "DD-PBE0": -1.51, "HISS": -1.4, "HSE06, relaxed": -1.09}}, "those_levels_over_the_valence_edge_eV": {"(+1/−1)": {"r²SCAN": 0.84, "HSE06": 1.8, "DD-PBE0": 2.42, "HISS": 2.2, "HSE06, relaxed": 1.85}, "(+1/0)": {"r²SCAN": 1.13, "HSE06": 2.25, "DD-PBE0": 2.84, "HISS": 2.5, "HSE06, relaxed": 2.3}, "(0/−1)": {"r²SCAN": 0.56, "HSE06": 1.35, "DD-PBE0": 2.0, "HISS": 1.9, "HSE06, relaxed": 1.4}}, "correlation_energy_U,_the_second_electron's_level_less_the_first's_eV": {"r²SCAN": -0.57, "HSE06": -0.9, "DD-PBE0": -0.83, "HISS": -0.6, "HSE06, relaxed": -0.9}, "stablest_of_these_charges_at_the_conduction_edge,_before_any_hop": {"r²SCAN": "−1", "HSE06": "−1", "DD-PBE0": "−1", "HISS": "−1", "HSE06, relaxed": "−1"}, "those_methods_agree_on_it": true, "formation_energy_of_this_site's_bare_vacancy,_before_any_settling_elsewhere,_by_charge_eV": {"+2": {"r²SCAN": 3.34, "HSE06": 3.61, "DD-PBE0": 4.66, "HISS": 4.89, "HSE06, relaxed": 3.67}, "0": {"r²SCAN": 3.74, "HSE06": 3.49, "DD-PBE0": 3.58, "HISS": 3.91, "HSE06, relaxed": 3.49}}, "energy_of_filling_it_from_½N₂,_with_electrons_at_the_conduction_edge_eV": {"from charge 0 to −1": {"r²SCAN": 0.36, "HSE06": 0.35, "DD-PBE0": -0.17, "HISS": -0.27, "HSE06, relaxed": 0.31}, "from charge +2 to −1": {"r²SCAN": 0.76, "HSE06": 0.22, "DD-PBE0": -1.25, "HISS": -1.25, "HSE06, relaxed": 0.14}}, "repeats": [{"method": "r²SCAN in VASP 6.6.1, with its usual PAW potentials (In_d, Ga_d, Zn, O and N), at 600 eV and at the same k-point and structures. Where a filled level lies within 0.5 eV of the conduction edge, the lower of a singlet and a triplet is taken. A charged cell's PBEsol start warns of BRMIX, as it begins from neutral atoms. The gases, the alignment, the gap and the edge are VASP's own, the last two from a run at Γ alone.", "cell's_gap_eV": 1.22, "formation_energy_by_charge_eV": {"+1": 4.85, "−1": 4.09}, "level_(+1/−1)_from_the_conduction_edge_eV": -0.38}], "notes": ["At charge +1, the film doesn't go back once the defect is undone, but in r²SCAN stays 0.29 eV over where it began."], "note_on_the_runs": "A run of rough relaxations has up to four, with the time of all and the steps of the longest.", "run_times": ["rough r²SCAN relaxations of a search, in our DFT code, 32 runs (168 atoms): 69 to 2,795 s each on 4 vCPUs (AMD EPYC, Intel Xeon).", "relaxations with a learned potential, and not DFT, 2 runs (168 atoms): 6 to 7 s each on one shared H100.", "r²SCAN relaxation and single point, in our DFT code, 5 runs (168 atoms): 171 to 986 s each on 8 vCPUs (AMD EPYC, Intel Xeon).", "single points in HSE06, DD-PBE0, HISS, with the search for lower states, in our DFT code, 3 runs (168 atoms): 42 to 120 s each on one H100.", "HSE06 relaxation and single point, in our DFT code, 3 runs (168 atoms): 24 to 47 s each on one H100.", "r²SCAN force constants by finite differences, in our DFT code, 3 runs (168 atoms): 187 to 1,092 s each on 8 vCPUs (AMD EPYC, Intel Xeon).", "the molecule N₂ in each method, with its modes, in our DFT code (2 atoms): 175 s on 8 vCPUs (AMD EPYC).", "the molecule O₂ in each method, in our DFT code (2 atoms): 229 s on 8 vCPUs (AMD EPYC).", "rough r²SCAN relaxations of a search, in our DFT code (168 atoms): 52 s on 8 vCPUs (Intel Xeon).", "single points in HSE06, DD-PBE0, HISS, with the search for lower states, in our DFT code (168 atoms): 53 s on one H200.", "HSE06 relaxation and single point, in our DFT code (168 atoms): 19 s on one H200.", "single points in r²SCAN, HSE06, DD-PBE0, HISS, with the search for lower states, in our DFT code (168 atoms): 119 s on one H200.", "single points in HSE06, with the search for lower states, in our DFT code (168 atoms): 36 s on one H200."]}